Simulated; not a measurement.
{"material": "amorphous SiO₂/largely crystalline HfO₂ with an oxide layer of 75% Hg and 25% Ta", "family": "dipole layers between amorphous silica and largely crystalline hafnia", "design": {"dopant": "Hg", "codopant": "Ta", "share": 25}, "added_cations_1e14_per_cm2": {"Hg": 5.44, "Ta": 1.81}, "method": "Learned potentials made this structure. NEP89 quenched the two films, and PET-MAD relaxed them, and then, with every mass set to 25 u, melted the middle of the stack at 5000 K, held it at 3200 K for 4.5 ps, cooled it to 1400 K in 9 ps and then to 100 K, and relaxed it. r²SCAN at 500 eV (PAW, Γ point, dipole correction) then relaxed it for up to 12 steps, towards 0.12 eV/Å. Atoms tagged 0 stayed where the potentials put them, and those tagged 2 moved as one body. The undoped stacks' and crystalline oxides' values were calculated beforehand in the DFT code, with the same PAW files. A threshold shift is the vacuum step of a blank, which is the same stack with a layer of HfO₂, less this stack's.", "check_against_measurements": "This method missed its check: for six elements, differences between mean shifts were 0.32 V off, where 0.25 was allowed and predicting no change gives 0.44. That supports a large change's direction, and not its size. The other quantities are unchecked. No measured shift was compared for Hg.", "limits": "There is no silicon channel, gate metal or fixed charge, and the layer was put at the interface by hand. The potentials have no explicit long-range electrostatics. PET-MAD's energies favour large dipoles more than r²SCAN's do, so it probably exaggerates differences between layers. The slab's free faces can set its gap. The melt's height is fixed by an assumed volume for each oxide, which the added thickness mostly repeats.", "note": "This is one small glass. Its step scatters from glass to glass by 0.6 to 1.2 V, depending on the layer, so only the mean of many is a prediction. A state's shares are as the DFT code divides it among the atoms, and another division would give other shares.", "zero_of_the_shifts": "The blank only adds HfO₂ to HfO₂, which should shift nothing, yet its vacuum step lies 0.26 ± 0.05 V from that of the stack with no layer, for an unknown cause. So the zero of these shifts is unsure by about that much, and those from the blank were mostly more negative than the measured ones.", "r2SCAN": {"vacuum_step_hafnia_less_silica_eV": -1.819, "slab_gap_eV": 2.339, "highest_filled_state_shares": {"Si": 0.0, "O": 0.95, "Hf": 0.04, "Hg": 0.01, "Ta": 0.0}, "lowest_empty_state_shares": {"Si": 0.0, "O": 0.47, "Hf": 0.05, "Hg": 0.47, "Ta": 0.01}, "threshold_shift_V": 0.415, "largest_force_left_eV_per_angstrom": 1.115, "dopants": {"Hg": {"effective_coordination_number": 2.47, "oxygen_bond_angstrom": 2.063, "share_of_its_oxygens_on_Si": 0.29, "share_of_its_oxygens_on_Hf": 0.64}, "Ta": {"effective_coordination_number": 4.29, "oxygen_bond_angstrom": 1.879, "share_of_its_oxygens_on_Si": 0.56, "share_of_its_oxygens_on_Hf": 0.33}}, "Si_O_Si_bridges": 42, "oxygens_on_one_Si": 12, "O_O_bonds": 0}, "structure_from_the_learned_potentials": {"cell_angstrom": [10.5, 10.5, 29.0], "elements": "Si O Si O O Si Si O Si O O O O Si O Si O O O O Si O Si O O Si Si Si O O O O Si O O Si O O O Si O O O Si O Si O O O O O O O Si Si O O O O O O O Si Si Si O Si O O Si O O O Hf O O O Hf Hf O Hf O O O O O O O O O O Hf O O O Hf O O O Hf O O O O O Hf O O O Hf O Hf O Hf Hf O Hf O O O O O Hf Hf O Hf Hf O O O Hf O Hf Hf O O Hf O O O Hf O Hf Hf O Hg Ta Hg O O O Hg Hg O Ta O O Hg O O O Hg O", "tags": "0000110001101111111110100001111010101101010011010100110011100000000011001221112122121221222111111121221122212212212212111222111122122112212221111111111111111111111", "positions_angstrom": [[4.75, 7.036, 8.538], [2.42, 5.132, 5.792], [0.911, 1.338, 6.057], [9.968, 1.146, 5.288], [8.42, 0.531, 11.822], [7.295, 5.645, 9.147], [4.015, 5.354, 6.17], [6.361, 6.863, 8.748], [9.177, 10.267, 5.721], [10.046, 8.089, 9.494], [5.838, 10.479, 11.524], [8.077, 5.046, 7.891], [5.233, 1.409, 15.435], [4.714, 1.095, 11.03], [6.3, 4.51, 9.714], [9.334, 6.71, 13.236], [2.581, 4.321, 10.473], [9.18, 7.844, 12.09], [4.55, 0.917, 9.413], [2.076, 8.539, 9.731], [1.349, 4.606, 9.374], [4.184, 5.686, 7.779], [3.066, 7.92, 10.896], [8.884, 2.545, 8.003], [4.571, 6.675, 5.382], [6.017, 2.934, 6.145], [1.333, 4.062, 6.386], [7.304, 10.45, 10.809], [2.506, 6.589, 11.629], [7.696, 8.963, 10.312], [3.64, 8.784, 12.157], [9.097, 10.41, 7.361], [6.994, 5.742, 14.962], [2.568, 8.235, 5.401], [3.387, 1.03, 11.929], [8.727, 3.839, 7.03], [0.417, 10.014, 11.854], [7.138, 0.982, 9.539], [7.56, 3.459, 5.94], [8.835, 7.813, 10.516], [10.188, 4.301, 6.393], [5.42, 2.534, 11.286], [1.618, 2.688, 5.551], [0.97, 7.788, 8.754], [1.304, 6.195, 8.902], [9.994, 0.716, 11.35], [4.386, 8.223, 7.478], [10.463, 2.17, 11.822], [6.209, 0.022, 7.397], [9.9, 0.662, 9.736], [0.701, 8.116, 7.219], [10.209, 9.089, 5.201], [10.48, 4.174, 10.132], [3.162, 5.105, 11.78], [6.171, 10.5, 5.767], [0.667, 1.459, 7.657], [8.288, 6.3, 10.24], [2.703, 4.777, 13.318], [4.303, 7.36, 10.018], [5.818, 1.536, 5.306], [7.659, 10.104, 5.191], [1.819, 3.884, 7.907], [4.148, 8.184, 5.855], [5.887, 1.155, 8.507], [1.2, 8.951, 5.915], [4.926, 4.071, 5.752], [9.696, 1.158, 8.247], [5.078, 9.391, 5.266], [10.089, 7.304, 14.511], [6.026, 4.009, 11.218], [1.77, 10.483, 5.927], [5.759, 2.565, 7.716], [6.26, 7.808, 20.146], [4.256, 2.52, 23.384], [0.256, 9.524, 21.796], [1.508, 4.156, 20.097], [0.668, 5.028, 15.557], [2.583, 7.814, 17.859], [6.922, 7.77, 22.282], [9.293, 3.344, 13.783], [4.258, 6.019, 23.383], [3.113, 0.771, 23.806], [6.735, 0.825, 20.164], [5.555, 7.769, 23.754], [3.389, 4.089, 16.058], [0.258, 6.022, 21.796], [5.506, 9.523, 21.798], [3.637, 6.47, 18.871], [0.303, 4.27, 23.751], [8.032, 2.52, 21.993], [8.034, 6.021, 21.991], [0.335, 5.886, 19.649], [9.181, 8.265, 19.78], [8.834, 8.238, 16.877], [9.27, 3.002, 17.761], [5.215, 5.824, 19.717], [7.86, 6.095, 13.604], [9.443, 4.247, 19.942], [8.362, 4.27, 23.804], [8.058, 4.441, 18.396], [5.503, 2.522, 21.797], [3.114, 7.771, 23.805], [9.504, 0.637, 19.27], [1.39, 7.688, 20.15], [0.253, 2.519, 21.793], [9.507, 2.519, 23.381], [3.111, 4.271, 23.809], [1.463, 0.934, 20.2], [5.553, 4.269, 23.754], [9.51, 9.519, 23.384], [4.266, 3.963, 19.942], [9.507, 6.019, 23.381], [0.306, 0.771, 23.753], [5.146, 3.115, 16.339], [1.671, 4.271, 22.28], [2.784, 9.521, 21.994], [5.712, 2.467, 19.579], [5.506, 6.02, 21.796], [2.474, 10.271, 15.204], [2.783, 7.03, 15.873], [5.917, 6.995, 15.044], [8.364, 0.772, 23.808], [4.258, 9.521, 23.383], [6.921, 0.77, 22.283], [6.702, 9.526, 18.166], [0.182, 9.571, 19.635], [7.755, 7.8, 18.5], [6.809, 4.204, 20.128], [2.781, 2.521, 21.995], [2.785, 6.019, 21.994], [2.846, 2.472, 19.545], [5.554, 0.772, 23.755], [1.67, 0.77, 22.279], [9.901, 6.63, 16.415], [1.413, 2.403, 18.08], [8.033, 9.521, 22.0], [1.672, 7.77, 22.28], [1.126, 9.26, 17.923], [8.364, 7.768, 23.808], [0.305, 7.772, 23.752], [6.92, 4.27, 22.28], [8.162, 5.551, 16.131], [5.335, 9.759, 19.668], [10.304, 2.435, 19.403], [6.159, 4.353, 15.066], [1.861, 0.934, 16.735], [2.388, 5.334, 15.159], [4.853, 7.825, 13.544], [4.211, 1.021, 20.068], [1.002, 6.416, 17.801], [10.177, 5.5, 12.514], [4.194, 1.146, 13.786], [7.875, 0.291, 16.913], [7.569, 3.917, 11.773], [9.472, 3.823, 12.019], [9.177, 6.134, 18.398], [6.581, 3.093, 17.77], [1.331, 10.115, 13.593], [3.896, 9.169, 18.498], [4.202, 2.325, 18.006], [6.572, 6.046, 18.262], [8.777, 2.036, 15.288], [4.824, 4.974, 11.83]]}, "structure_after_r2SCAN": {"cell_angstrom": [10.5, 10.5, 29.0], "elements": "Si O Si O O Si Si O Si O O O O Si O Si O O O O Si O Si O O Si Si Si O O O O Si O O Si O O O Si O O O Si O Si O O O O O O O Si Si O O O O O O O Si Si Si O Si O O Si O O O Hf O O O Hf Hf O Hf O O O O O O O O O O Hf O O O Hf O O O Hf O O O O O Hf O O O Hf O Hf O Hf Hf O Hf O O O O O Hf Hf O Hf Hf O O O Hf O Hf Hf O O Hf O O O Hf O Hf Hf O Hg Ta Hg O O O Hg Hg O Ta O O Hg O O O Hg O", "tags": "0000110001101111111110100001111010101101010011010100110011100000000011001221112122121221222111111121221122212212212212111222111122122112212221111111111111111111111", "positions_angstrom": [[4.75, 7.036, 8.538], [2.42, 5.132, 5.792], [0.911, 1.338, 6.057], [9.968, 1.146, 5.288], [8.426, 0.496, 11.792], [7.286, 5.641, 9.136], [4.015, 5.354, 6.17], [6.361, 6.863, 8.748], [9.177, 10.267, 5.721], [10.01, 8.064, 9.403], [5.836, 10.48, 11.527], [8.077, 5.046, 7.891], [4.952, 1.965, 15.387], [4.744, 1.121, 11.026], [6.309, 4.503, 9.728], [9.424, 6.952, 13.028], [2.584, 4.364, 10.454], [9.162, 8.085, 11.931], [4.553, 0.94, 9.421], [2.017, 8.58, 9.739], [1.401, 4.647, 9.326], [4.184, 5.686, 7.779], [3.044, 7.987, 10.863], [8.884, 2.545, 8.003], [4.571, 6.675, 5.382], [6.017, 2.934, 6.145], [1.333, 4.062, 6.386], [7.295, 10.463, 10.781], [2.578, 6.651, 11.663], [7.618, 9.001, 10.167], [3.52, 8.964, 12.065], [9.097, 10.41, 7.361], [6.984, 6.159, 14.759], [2.568, 8.235, 5.401], [3.379, 1.167, 11.887], [8.727, 3.839, 7.03], [0.492, 10.226, 11.974], [7.135, 1.032, 9.549], [7.56, 3.459, 5.94], [8.771, 7.884, 10.386], [10.188, 4.301, 6.393], [5.52, 2.526, 11.336], [1.618, 2.688, 5.551], [0.97, 7.788, 8.754], [1.385, 6.226, 8.894], [9.976, 0.776, 11.336], [4.386, 8.223, 7.478], [10.327, 2.302, 11.65], [6.209, 0.022, 7.397], [9.922, 0.602, 9.726], [0.701, 8.116, 7.219], [10.209, 9.089, 5.201], [10.485, 4.298, 10.051], [3.151, 5.128, 11.772], [6.171, 10.5, 5.767], [0.667, 1.459, 7.657], [8.265, 6.332, 10.24], [2.552, 4.779, 13.254], [4.294, 7.417, 10.01], [5.818, 1.536, 5.306], [7.659, 10.104, 5.191], [1.819, 3.884, 7.907], [4.148, 8.184, 5.855], [5.887, 1.155, 8.507], [1.2, 8.951, 5.915], [4.926, 4.071, 5.752], [9.696, 1.158, 8.247], [5.078, 9.391, 5.266], [10.214, 7.617, 14.27], [6.045, 4.032, 11.241], [1.77, 10.483, 5.927], [5.759, 2.565, 7.716], [5.849, 8.638, 19.754], [3.887, 3.337, 23.095], [-0.113, 10.341, 21.507], [1.203, 4.924, 19.783], [0.457, 5.44, 15.584], [2.348, 8.747, 17.201], [6.553, 8.587, 21.992], [9.552, 3.577, 13.635], [3.89, 6.836, 23.094], [2.744, 1.588, 23.517], [6.39, 1.617, 19.807], [5.186, 8.586, 23.465], [3.245, 4.797, 15.884], [-0.111, 6.839, 21.506], [5.137, 10.34, 21.508], [3.466, 7.48, 18.338], [-0.066, 5.087, 23.462], [7.663, 3.337, 21.703], [7.665, 6.838, 21.702], [0.128, 6.685, 19.349], [8.704, 9.329, 19.311], [8.519, 8.815, 16.414], [8.898, 3.593, 17.504], [4.876, 6.717, 19.359], [7.977, 6.338, 13.487], [9.189, 4.992, 19.593], [7.993, 5.088, 23.514], [7.756, 5.28, 18.167], [5.134, 3.338, 21.508], [2.745, 8.588, 23.516], [9.236, 1.499, 19.066], [0.933, 8.492, 19.916], [-0.116, 3.336, 21.504], [9.139, 3.336, 23.091], [2.743, 5.088, 23.519], [1.138, 1.77, 19.921], [5.185, 5.086, 23.464], [9.141, 10.336, 23.095], [3.925, 4.85, 19.596], [9.138, 6.836, 23.092], [-0.063, 1.588, 23.464], [4.924, 3.763, 16.094], [1.302, 5.088, 21.991], [2.415, 10.338, 21.704], [5.38, 3.323, 19.363], [5.137, 6.837, 21.507], [2.32, 10.253, 15.539], [2.526, 7.515, 15.351], [6.04, 7.487, 14.851], [7.995, 1.589, 23.519], [3.889, 10.338, 23.093], [6.552, 1.588, 21.993], [6.325, 10.387, 17.772], [-0.135, 10.319, 19.376], [7.404, 8.653, 18.04], [6.491, 5.051, 19.845], [2.412, 3.338, 21.706], [2.416, 6.836, 21.705], [2.577, 3.282, 19.261], [5.185, 1.589, 23.466], [1.302, 1.587, 21.99], [9.713, 7.307, 16.197], [1.171, 3.129, 17.771], [7.664, 10.338, 21.711], [1.304, 8.587, 21.99], [0.77, 9.982, 17.664], [7.995, 8.585, 23.518], [-0.064, 8.589, 23.463], [6.551, 5.087, 21.99], [8.075, 5.996, 16.023], [4.932, 10.57, 19.355], [10.14, 3.235, 19.265], [6.112, 4.81, 14.842], [1.758, 1.462, 16.675], [2.093, 5.78, 14.889], [4.836, 8.185, 13.406], [3.863, 1.828, 19.862], [0.812, 7.3, 17.499], [10.232, 5.745, 12.306], [4.09, 1.504, 13.704], [7.534, 1.586, 17.619], [7.595, 4.027, 11.81], [9.511, 4.007, 11.858], [8.935, 6.974, 18.222], [6.371, 3.798, 17.555], [1.37, 10.215, 13.73], [3.5, 10.147, 18.093], [3.987, 3.069, 17.791], [6.316, 6.817, 17.942], [9.376, 3.469, 15.56], [4.806, 4.948, 11.86]]}, "run_times": ["melt and quench of 2 cells with the learned potential PET-MAD, 64 runs (163 atoms): 2,090 to 4,747 s each on 4 vCPUs (AMD EPYC, Intel Xeon).", "r²SCAN relaxation, 121 runs (163 atoms): 178 to 1,068 s each on 16 vCPUs (AMD EPYC, Intel Xeon).", "HSE06 single point, 3 runs (163 atoms): 569 to 988 s each on 16 vCPUs (AMD EPYC, Intel Xeon)."]}